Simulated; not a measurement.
{"formula": "Bi6Cr2O15", "space_group": "Ccc2", "property": "surface energy and band edges", "of": {"face": "(0 1 0)", "termination": "O, with Bi at 0.47 Å beneath it as cut"}, "method": {"name": "r²SCAN on a slab, with HSE06 for the band edges that are marked so", "program": "dft", "known_error": "In our tests on ten faces, ionisation energies were on average 0.4 eV off in HSE06 and 0.8 in r²SCAN, and up to 1.1 and 1.7 too low (MgO), and seven faces' affinities 0.3 and 0.4 eV off on average, and up to 0.9 and 1.2; the surface energy is untested."}, "notes": ["The cut breaks 5.4 Bi–O (2.42 Å) bonds per nm², besides 5.4 Bi–O (2.91 Å) contacts, for the two new faces together.", "The slab is bare and stoichiometric. A learned potential (PET-OMat) chose its cut and starting positions, from which r²SCAN relaxed it, with its middle held. A reconstruction may have been missed."], "structure": {"cell": {"a": 12.466, "b": 19.912, "c": 5.921}, "sites": [["Bi", "8d", 0.0993, 0.2015, -0.0005], ["Bi", "8d", 0.1081, 0.0642, 0.3989], ["Bi", "8d", 0.1817, 0.4326, 1], ["Cr", "8d", 0.131, 0.3378, 0.5285], ["O", "4a", 0, 0, 0.2231], ["O", "8d", 0.0104, 0.1568, 0.2768], ["O", "8d", 0.0493, 0.275, 0.5871], ["O", "8d", 0.0679, 0.4088, 0.5349], ["O", "8d", 0.1555, 0.097, 0.0517], ["O", "8d", 0.1867, 0.3279, 0.2794], ["O", "8d", 0.2245, 0.3408, 0.7301], ["O", "8d", 0.2478, 0.4982, 0.2642]], "relaxed_in": "r²SCAN", "starting_structure": "a calculated one from the Materials Project", "slab": {"atoms": 138, "thickness_A": 29.9, "surface_cell": {"a": 5.92, "b": 12.47, "gamma": 90.0}}}, "values": {"surface_energy_J_per_m2": 0.39, "ionisation_energy_eV": 6.57, "electron_affinity_eV": 4.04, "ionisation_energy_hse06_eV": 7.08, "electron_affinity_hse06_eV": 3.65, "gap_at_face_eV": 2.53, "tensile_surface_stress_averaged_over_directions_N_per_m": 0.2, "outer_atoms_move_out_from_slab_middle_A": {"O": 0.06}}, "ground_state": {"method": "r²SCAN", "program": "dft", "energy_above_hull_meV_per_atom": 0, "magnetic_order": "none"}, "notes_on_the_results": {"notes": ["The values leave out spin–orbit coupling, which takes the crystal's gap from 2.53 to 2.57 eV, and can move both band edges.", "The remaining notes are on the crystal's structure and ground state.", "Without spin–orbit coupling, a wide gap in r²SCAN of an oxide of Bi is typically within about 10% of the measured edge of absorption."]}, "run_times": {"this_property": ["The learned potential PET-OMat, first guess at the structure, which DFT may not use (46 atoms): 10 s on 4 vCPUs (AMD EPYC).", "The learned potential PET-OMat, screening and relaxations of candidate slabs, 4 runs: from 5.4 min (at most 128 atoms, 1 face) to 18 min (at most 200 atoms, 9 faces) on 16 vCPUs, summing to 42 min.", "r²SCAN relaxation in a fixed cell, 8 runs (cell with vacuum): from 50 s (46 atoms, 6 k-points, 9 steps) to 5.4 min (138 atoms, 3 k-points, 12 steps) on 16 vCPUs, summing to 18 min.", "r²SCAN single point, 15 runs: from 17 s (92 atoms, 3 k-points, cell with vacuum) to 3.5 min (138 atoms, 8 k-points, cell with vacuum) on 16 vCPUs (Intel Xeon), summing to 19 min.", "r²SCAN single point with band energies, 4 runs (8 k-points, cell with vacuum): from 3.0 min (92 atoms, bands at 18 k-points) to 7.2 min (138 atoms, bands at 14 k-points) on 16 vCPUs (Intel Xeon), summing to 21 min.", "r²SCAN single point with band energies, 2 runs (46 atoms, bands at 1 k-point): 44 s (12 k-points) and 52 s (16 k-points) on 4 vCPUs (Intel Xeon).", "HSE06 single point with band energies (46 atoms, 16 k-points, bands at 2 k-points): 84 s on 32 vCPUs (AMD EPYC).", "HSE06 single point, 4 runs (cell with vacuum): from 3.1 min to 7.0 min (both of those: 92 atoms, 3 k-points) on 16 vCPUs (Intel Xeon), summing to 20 min.", "Together these used 33 vCPU-hours.", "These runs were for 4 cuts of its faces together."]}}